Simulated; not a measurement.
{"material": "amorphous BeTiO₃ on GaN", "family": "amorphous insulators on GaN and silicon carbide", "design": {"channel": "GaN", "host": "Ti", "guest": "Be", "share": 0.5, "nitrogen": 0}, "what": "one periodic stack of amorphous BeTiO₃ and GaN(0001), with two interfaces", "formula": "Be25Ga120Ti25H18N120O84", "method": "Quenched from the melt with the learned potential PET-MAD, and partly relaxed in r²SCAN with the channel's inner planes held. The barriers use this stack's line-up, HSE06 edges for the channel, and dielectric-dependent PBE0 edges for the vibrating glass. The channel is two mirrored halves, whose backs are capped with hydrogen and face each other across a gap.", "check_against_measurements": {"summary": "Barriers for holes were compared with 18 photoemission values from three groups, mostly of simple oxides on GaN. A change of insulator within one group's values was 0.63 eV off, against 1.03 eV for predicting no change, but among the metal oxides alone it was hardly better than predicting no change. Barriers for electrons failed the same check (1.6 eV off, no better than no change), and oxynitrides, the interface's own dipole and the other properties are unchecked.", "properties": {"barrier for holes": {"bar": "missed, with an error in a change of 0.63 eV, where 0.5 was allowed and predicting no change gives 1.03", "least_change_taken_as_resolved": "0.65 eV"}}, "failed": {"barrier for electrons": "an error in a change of 1.63 eV, against a bar of 0.50 and 1.60 for predicting no change"}}, "known_limit": "Against 12 measured cases on GaN and SiC, ten of this method's conduction edges were within about 0.8 eV, as often high as low. MgO's was about 3 eV too low, and that of an oxide of Al and Ti 1.5 eV too high. So a change in the barrier for electrons between insulators was no better than predicting none.", "caveats": ["By our own rule, a cell is partly crystallised if its cations' strongest Bragg peak is over half a perfect crystal's. Glassy ones have 0.15 to 0.4 of it, and some lie between.", "The hybrid's gaps of these glasses can miss those of real films by about 2 eV either way. Silica's is 9.9 eV against a measured 8.9 (Afanas'ev and Stesmans, 2000), and MgO's barriers on GaN are 2.3 eV for holes and 0.1 for electrons, against a measured 1.2 and 2.8 (Supardan and colleagues, 2019)."], "against_photoemission": "This very pair wasn't compared. In the check's TiO₂ on GaN, the insulator's conduction edge over the channel's valence edge is 0.53 eV above one group's measured value, and the barrier for holes is 0.34 eV above one group's measured value. This design may miss by another amount.", "quench_ps": 14.1, "partly_crystallised": false, "strongest_bragg_peak_of_the_cations": 0.171, "barriers_ev": {"electrons": 0.969, "holes": 1.078}, "r2scan_gap_at_one_k_point_ev": 2.229, "largest_force_left_ev_angstrom": 0.071, "structure_from_learned_potential": {"lattice_angstrom": [[9.567, 5.524, 0.0], [-9.567, 5.524, 0.0], [0.0, 0.0, 44.836]], "sites_fractional": [["Ga", 0.9996, 0.501, 0.6232], ["Ga", 0.168, 0.8344, 0.6253], ["Ga", 0.9853, 0.989, 0.6267], ["Ga", 0.1772, 0.3377, 0.6267], ["Ga", 0.3321, 0.6711, 0.6243], ["Ga", 0.3283, 0.164, 0.6275], ["Ga", 0.5052, 0.5093, 0.6261], ["Ga", 0.6615, 0.8377, 0.622], ["Ga", 0.5016, 0.0008, 0.6278], ["Ga", 0.6626, 0.3314, 0.6251], ["Ga", 0.8338, 0.6639, 0.6264], ["Ga", 0.8327, 0.167, 0.6269], ["N", 0.1654, 0.6687, 0.6098], ["N", 0.3361, 0.0029, 0.6125], ["N", 0.1584, 0.1596, 0.6133], ["N", 0.3381, 0.5071, 0.6111], ["N", 0.4951, 0.8373, 0.6097], ["N", 0.4941, 0.3335, 0.6128], ["N", 0.6724, 0.6737, 0.6101], ["N", 0.8307, 0.0042, 0.6102], ["N", 0.667, 0.1674, 0.6119], ["N", 0.8293, 0.497, 0.6109], ["N", 0.9998, 0.8316, 0.6119], ["N", 0.0046, 0.3327, 0.6133], ["Ga", 0.167, 0.6676, 0.5671], ["Ga", 0.3344, 0.0006, 0.5686], ["Ga", 0.1654, 0.1652, 0.5689], ["Ga", 0.3345, 0.5013, 0.5678], ["Ga", 0.4989, 0.8342, 0.5671], ["Ga", 0.4987, 0.3332, 0.5685], ["Ga", 0.6677, 0.6673, 0.5674], ["Ga", 0.8336, 0.0011, 0.5673], ["Ga", 0.6665, 0.166, 0.5683], ["Ga", 0.8324, 0.4999, 0.5676], ["Ga", 0.9998, 0.833, 0.5682], ["Ga", 0.0007, 0.3324, 0.5685], ["N", 0.0, 0.5, 0.5536], ["N", 0.1667, 0.8333, 0.5536], ["N", 0.0, 0.0, 0.5536], ["N", 0.1667, 0.3333, 0.5536], ["N", 0.3333, 0.6667, 0.5536], ["N", 0.3333, 0.1667, 0.5536], ["N", 0.5, 0.5, 0.5536], ["N", 0.6667, 0.8333, 0.5536], ["N", 0.5, 0.0, 0.5536], ["N", 0.6667, 0.3333, 0.5536], ["N", 0.8333, 0.6667, 0.5536], ["N", 0.8333, 0.1667, 0.5536], ["Ga", 0.0, 0.5, 0.5099], ["Ga", 0.1667, 0.8333, 0.5099], ["Ga", 0.0, 0.0, 0.5099], ["Ga", 0.1667, 0.3333, 0.5099], ["Ga", 0.3333, 0.6667, 0.5099], ["Ga", 0.3333, 0.1667, 0.5099], ["Ga", 0.5, 0.5, 0.5099], ["Ga", 0.6667, 0.8333, 0.5099], ["Ga", 0.5, 0.0, 0.5099], ["Ga", 0.6667, 0.3333, 0.5099], ["Ga", 0.8333, 0.6667, 0.5099], ["Ga", 0.8333, 0.1667, 0.5099], ["N", 0.1667, 0.6667, 0.4956], ["N", 0.3333, 1.0, 0.4956], ["N", 0.1667, 0.1667, 0.4956], ["N", 0.3333, 0.5, 0.4956], ["N", 0.5, 0.8333, 0.4956], ["N", 0.5, 0.3333, 0.4956], ["N", 0.6667, 0.6667, 0.4956], ["N", 0.8333, 1.0, 0.4956], ["N", 0.6667, 0.1667, 0.4956], ["N", 0.8333, 0.5, 0.4956], ["N", 0.0, 0.8333, 0.4956], ["N", 1.0, 0.3333, 0.4956], ["Ga", 0.1667, 0.6667, 0.452], ["Ga", 0.3333, 1.0, 0.452], ["Ga", 0.1667, 0.1667, 0.452], ["Ga", 0.3333, 0.5, 0.452], ["Ga", 0.5, 0.8333, 0.452], ["Ga", 0.5, 0.3333, 0.452], ["Ga", 0.6667, 0.6667, 0.452], ["Ga", 0.8333, 1.0, 0.452], ["Ga", 0.6667, 0.1667, 0.452], ["Ga", 0.8333, 0.5, 0.452], ["Ga", 0.0, 0.8333, 0.452], ["Ga", 1.0, 0.3333, 0.452], ["N", 0.0, 0.5, 0.4377], ["N", 0.1667, 0.8333, 0.4377], ["N", 0.0, 0.0, 0.4377], ["N", 0.1667, 0.3333, 0.4377], ["N", 0.3333, 0.6667, 0.4377], ["N", 0.3333, 0.1667, 0.4377], ["N", 0.5, 0.5, 0.4377], ["N", 0.6667, 0.8333, 0.4377], ["N", 0.5, 0.0, 0.4377], ["N", 0.6667, 0.3333, 0.4377], ["N", 0.8333, 0.6667, 0.4377], ["N", 0.8333, 0.1667, 0.4377], ["Ga", 0.0, 0.5, 0.3941], ["Ga", 0.1667, 0.8333, 0.3941], ["Ga", 0.0, 0.0, 0.3941], ["Ga", 0.1667, 0.3333, 0.3941], ["Ga", 0.3333, 0.6667, 0.3941], ["Ga", 0.3333, 0.1667, 0.3941], ["Ga", 0.5, 0.5, 0.3941], ["Ga", 0.6667, 0.8333, 0.3941], ["Ga", 0.5, 0.0, 0.3941], ["Ga", 0.6667, 0.3333, 0.3941], ["Ga", 0.8333, 0.6667, 0.3941], ["Ga", 0.8333, 0.1667, 0.3941], ["N", 0.1667, 0.6667, 0.3798], ["N", 0.3333, 1.0, 0.3798], ["N", 0.1667, 0.1667, 0.3798], ["N", 0.3333, 0.5, 0.3798], ["N", 0.5, 0.8333, 0.3798], ["N", 0.5, 0.3333, 0.3798], ["N", 0.6667, 0.6667, 0.3798], ["N", 0.8333, 1.0, 0.3798], ["N", 0.6667, 0.1667, 0.3798], ["N", 0.8333, 0.5, 0.3798], ["N", 0.0, 0.8333, 0.3798], ["N", 1.0, 0.3333, 0.3798], ["H", 0.3333, 1.0, 0.3571], ["H", 0.1667, 0.1667, 0.3571], ["H", 0.3333, 0.5, 0.3571], ["H", 0.5, 0.8333, 0.3571], ["H", 0.6667, 0.6667, 0.3571], ["H", 0.6667, 0.1667, 0.3571], ["H", 0.8333, 0.5, 0.3571], ["H", 0.0, 0.8333, 0.3571], ["H", 1.0, 0.3333, 0.3571], ["Ga", 0.9995, 0.4926, 0.9954], ["Ga", 0.1638, 0.8279, 0.0034], ["Ga", 0.9933, 0.9905, 0.9998], ["Ga", 0.1605, 0.3245, 0.0017], ["Ga", 0.3307, 0.6633, 0.0008], ["Ga", 0.3241, 0.1581, 0.0017], ["Ga", 0.4976, 0.489, 0.9993], ["Ga", 0.6609, 0.8273, 0.9992], ["Ga", 0.4964, 0.9964, 0.0012], ["Ga", 0.6639, 0.3281, 0.0006], ["Ga", 0.8262, 0.6601, 0.9999], ["Ga", 0.828, 0.161, 0.9996], ["N", 0.1605, 0.6576, 0.0142], ["N", 0.3313, 0.9963, 0.0159], ["N", 0.1569, 0.1573, 0.0155], ["N", 0.3315, 0.495, 0.0133], ["N", 0.4975, 0.8302, 0.0145], ["N", 0.4945, 0.3221, 0.0151], ["N", 0.6603, 0.6611, 0.0141], ["N", 0.8293, 0.9944, 0.014], ["N", 0.6638, 0.161, 0.0148], ["N", 0.8344, 0.4963, 0.0126], ["N", 0.9942, 0.8262, 0.0145], ["N", 0.9943, 0.3284, 0.0136], ["Ga", 0.1652, 0.6642, 0.0578], ["Ga", 0.3339, 0.0003, 0.0588], ["Ga", 0.1651, 0.1652, 0.0585], ["Ga", 0.3339, 0.4996, 0.0575], ["Ga", 0.5003, 0.8333, 0.058], ["Ga", 0.4996, 0.332, 0.0582], ["Ga", 0.6659, 0.6662, 0.0576], ["Ga", 0.833, 0.9995, 0.0575], ["Ga", 0.6666, 0.166, 0.0581], ["Ga", 0.8347, 0.4999, 0.0569], ["Ga", 0.9987, 0.8327, 0.0581], ["Ga", 0.9988, 0.3333, 0.0573], ["N", 0.0, 0.5, 0.0722], ["N", 0.1667, 0.8333, 0.0722], ["N", 0.0, 0.0, 0.0722], ["N", 0.1667, 0.3333, 0.0722], ["N", 0.3333, 0.6667, 0.0722], ["N", 0.3333, 0.1667, 0.0722], ["N", 0.5, 0.5, 0.0722], ["N", 0.6667, 0.8333, 0.0722], ["N", 0.5, 0.0, 0.0722], ["N", 0.6667, 0.3333, 0.0722], ["N", 0.8333, 0.6667, 0.0722], ["N", 0.8333, 0.1667, 0.0722], ["Ga", 0.0, 0.5, 0.1159], ["Ga", 0.1667, 0.8333, 0.1159], ["Ga", 0.0, 0.0, 0.1159], ["Ga", 0.1667, 0.3333, 0.1159], ["Ga", 0.3333, 0.6667, 0.1159], ["Ga", 0.3333, 0.1667, 0.1159], ["Ga", 0.5, 0.5, 0.1159], ["Ga", 0.6667, 0.8333, 0.1159], ["Ga", 0.5, 0.0, 0.1159], ["Ga", 0.6667, 0.3333, 0.1159], ["Ga", 0.8333, 0.6667, 0.1159], ["Ga", 0.8333, 0.1667, 0.1159], ["N", 0.1667, 0.6667, 0.1301], ["N", 0.3333, 1.0, 0.1301], ["N", 0.1667, 0.1667, 0.1301], ["N", 0.3333, 0.5, 0.1301], ["N", 0.5, 0.8333, 0.1301], ["N", 0.5, 0.3333, 0.1301], ["N", 0.6667, 0.6667, 0.1301], ["N", 0.8333, 1.0, 0.1301], ["N", 0.6667, 0.1667, 0.1301], ["N", 0.8333, 0.5, 0.1301], ["N", 0.0, 0.8333, 0.1301], ["N", 1.0, 0.3333, 0.1301], ["Ga", 0.1667, 0.6667, 0.1738], ["Ga", 0.3333, 1.0, 0.1738], ["Ga", 0.1667, 0.1667, 0.1738], ["Ga", 0.3333, 0.5, 0.1738], ["Ga", 0.5, 0.8333, 0.1738], ["Ga", 0.5, 0.3333, 0.1738], ["Ga", 0.6667, 0.6667, 0.1738], ["Ga", 0.8333, 1.0, 0.1738], ["Ga", 0.6667, 0.1667, 0.1738], ["Ga", 0.8333, 0.5, 0.1738], ["Ga", 0.0, 0.8333, 0.1738], ["Ga", 1.0, 0.3333, 0.1738], ["N", 0.0, 0.5, 0.1881], ["N", 0.1667, 0.8333, 0.1881], ["N", 0.0, 0.0, 0.1881], ["N", 0.1667, 0.3333, 0.1881], ["N", 0.3333, 0.6667, 0.1881], ["N", 0.3333, 0.1667, 0.1881], ["N", 0.5, 0.5, 0.1881], ["N", 0.6667, 0.8333, 0.1881], ["N", 0.5, 0.0, 0.1881], ["N", 0.6667, 0.3333, 0.1881], ["N", 0.8333, 0.6667, 0.1881], ["N", 0.8333, 0.1667, 0.1881], ["Ga", 0.0, 0.5, 0.2317], ["Ga", 0.1667, 0.8333, 0.2317], ["Ga", 0.0, 0.0, 0.2317], ["Ga", 0.1667, 0.3333, 0.2317], ["Ga", 0.3333, 0.6667, 0.2317], ["Ga", 0.3333, 0.1667, 0.2317], ["Ga", 0.5, 0.5, 0.2317], ["Ga", 0.6667, 0.8333, 0.2317], ["Ga", 0.5, 0.0, 0.2317], ["Ga", 0.6667, 0.3333, 0.2317], ["Ga", 0.8333, 0.6667, 0.2317], ["Ga", 0.8333, 0.1667, 0.2317], ["N", 0.1667, 0.6667, 0.246], ["N", 0.3333, 1.0, 0.246], ["N", 0.1667, 0.1667, 0.246], ["N", 0.3333, 0.5, 0.246], ["N", 0.5, 0.8333, 0.246], ["N", 0.5, 0.3333, 0.246], ["N", 0.6667, 0.6667, 0.246], ["N", 0.8333, 1.0, 0.246], ["N", 0.6667, 0.1667, 0.246], ["N", 0.8333, 0.5, 0.246], ["N", 0.0, 0.8333, 0.246], ["N", 1.0, 0.3333, 0.246], ["H", 0.3333, 1.0, 0.2687], ["H", 0.1667, 0.1667, 0.2687], ["H", 0.3333, 0.5, 0.2687], ["H", 0.5, 0.8333, 0.2687], ["H", 0.6667, 0.6667, 0.2687], ["H", 0.6667, 0.1667, 0.2687], ["H", 0.8333, 0.5, 0.2687], ["H", 0.0, 0.8333, 0.2687], ["H", 1.0, 0.3333, 0.2687], ["O", 0.2186, 0.7278, 0.8181], ["O", 0.8136, 0.1351, 0.958], ["O", 0.3242, 0.1478, 0.7985], ["O", 0.3356, 0.1281, 0.8657], ["O", 0.4421, 0.4293, 0.7722], ["O", 0.5092, 0.9108, 0.7945], ["O", 0.1122, 0.1535, 0.8232], ["Be", 0.2826, 0.3528, 0.7519], ["Be", 0.2602, 0.6035, 0.829], ["O", 0.9557, 0.2633, 0.8705], ["Be", 0.2978, 0.3996, 0.8954], ["O", 0.9505, 0.3981, 0.7704], ["Be", 0.2225, 0.9956, 0.9464], ["O", 0.5276, 0.9286, 0.7258], ["O", 0.8275, 0.6528, 0.6682], ["O", 0.8911, 0.9235, 0.6638], ["Be", 0.4481, 0.5246, 0.7116], ["O", 0.4909, 0.4045, 0.7066], ["O", 0.1857, 0.8582, 0.9631], ["Ti", 0.3128, 0.6298, 0.8973], ["Ti", 0.7776, 0.128, 0.8721], ["Be", 0.1126, 0.7623, 0.8346], ["Ti", 0.266, 0.2556, 0.6933], ["Ti", 0.879, 0.6383, 0.7331], ["O", 0.2766, 0.2155, 0.7369], ["Ti", 0.8265, 0.318, 0.8044], ["O", 0.2998, 0.457, 0.7248], ["Ti", 0.3208, 0.7628, 0.7851], ["O", 0.6405, 0.097, 0.8995], ["O", 0.6894, 0.369, 0.795], ["O", 0.5257, 0.0073, 0.6695], ["O", 0.0715, 0.481, 0.7156], ["O", 0.26, 0.8679, 0.7658], ["O", 0.1807, 0.842, 0.667], ["Be", 0.8053, 0.8345, 0.8192], ["Ti", 0.815, 0.9872, 0.9411], ["Be", 0.4848, 0.3609, 0.9247], ["Ti", 0.021, 0.1247, 0.7874], ["Be", 0.8772, 0.4924, 0.8673], ["O", 0.6172, 0.8209, 0.6623], ["O", 0.9794, 0.797, 0.9125], ["O", 0.8106, 0.6589, 0.9585], ["Ti", 0.9053, 0.3537, 0.73], ["O", 0.8003, 0.5773, 0.859], ["O", 0.1659, 0.6953, 0.9157], ["Be", 0.757, 0.8796, 0.8758], ["Be", 0.3536, 0.1135, 0.899], ["O", 0.3248, 0.304, 0.9167], ["Be", 0.2229, 0.824, 0.7318], ["O", 0.1894, 0.4504, 0.9121], ["O", 0.3355, 0.7031, 0.9605], ["O", 0.2679, 0.3634, 0.6633], ["O", 0.4348, 0.8327, 0.9059], ["Be", 0.1285, 0.8163, 0.9005], ["Ti", 0.5259, 0.6072, 0.793], ["Be", 0.2297, 0.5565, 0.7309], ["O", 0.708, 0.159, 0.8352], ["O", 0.2908, 0.726, 0.7166], ["O", 0.9535, 0.9471, 0.9575], ["O", 0.7343, 0.6634, 0.7186], ["Ti", 0.3084, 0.2221, 0.8385], ["O", 0.9295, 0.2135, 0.8106], ["O", 0.7175, 0.1424, 0.7759], ["O", 0.5932, 0.7242, 0.764], ["Ti", 0.4954, 0.3057, 0.7888], ["O", 0.0158, 0.5335, 0.6631], ["Be", 0.2485, 0.2529, 0.946], ["O", 0.0623, 0.7224, 0.7198], ["O", 0.618, 0.4924, 0.9123], ["O", 0.8526, 0.6155, 0.7711], ["Ti", 0.6831, 0.0151, 0.8068], ["O", 0.4883, 0.2127, 0.9187], ["Be", 0.253, 0.9848, 0.6845], ["O", 0.6668, 0.8436, 0.9578], ["O", 0.4803, 0.3668, 0.8265], ["Ti", 0.8912, 0.0738, 0.6964], ["Ti", 0.4738, 0.8177, 0.6914], ["Be", 0.6645, 0.1602, 0.6805], ["O", 0.2591, 0.9683, 0.9146], ["O", 0.7023, 0.6704, 0.8134], ["O", 0.16, 0.3109, 0.9607], ["O", 0.0919, 0.7955, 0.8666], ["O", 0.2533, 0.6175, 0.8626], ["O", 0.4763, 0.1628, 0.7576], ["Ti", 0.3183, 0.8274, 0.9392], ["Ti", 0.7356, 0.7609, 0.6805], ["O", 0.6536, 0.314, 0.667], ["Ti", 0.6046, 0.1671, 0.9365], ["O", 0.2281, 0.5861, 0.7659], ["O", 0.0352, 0.4777, 0.9547], ["O", 0.9793, 0.7406, 0.8179], ["O", 0.3197, 0.698, 0.665], ["Be", 0.1233, 0.4095, 0.9431], ["O", 0.7748, 0.9009, 0.7142], ["O", 0.0779, 0.0151, 0.7688], ["O", 0.4056, 0.6474, 0.8113], ["O", 0.4361, 0.563, 0.8923], ["O", 0.8685, 0.8819, 0.851], ["O", 0.6913, 0.3119, 0.9604], ["O", 0.5299, 0.6891, 0.7079], ["O", 0.2612, 0.9763, 0.7186], ["O", 0.7227, 0.7418, 0.892], ["Be", 0.0241, 0.5407, 0.9218], ["O", 0.9135, 0.1918, 0.7271], ["O", 0.2659, 0.135, 0.9619], ["O", 0.3047, 0.1325, 0.6695], ["O", 0.8098, 0.1516, 0.6688], ["O", 0.5265, 0.4556, 0.9612], ["O", 0.8058, 0.464, 0.7175], ["O", 0.8095, 0.9515, 0.7989], ["Be", 0.9158, 0.7957, 0.9425], ["Ti", 0.8213, 0.5868, 0.8131], ["Ti", 0.1382, 0.6636, 0.6866], ["Be", 0.1203, 0.4373, 0.7814], ["Be", 0.6571, 0.7591, 0.7325], ["Ti", 0.6584, 0.4639, 0.6882], ["O", 0.8274, 0.012, 0.9002], ["O", 0.6508, 0.93, 0.8607], ["Be", 0.5909, 0.5982, 0.8963], ["Ti", 0.0828, 0.2998, 0.8407], ["O", 0.1404, 0.3026, 0.7712], ["O", 0.4835, 0.0086, 0.9588], ["Ti", 0.2597, 0.0617, 0.756], ["O", 0.0786, 0.1421, 0.6932], ["O", 0.8947, 0.4558, 0.8321], ["O", 0.2437, 0.3292, 0.8619], ["O", 0.5828, 0.556, 0.6639], ["Be", 0.6674, 0.5444, 0.9442], ["Be", 0.555, 0.9352, 0.8872], ["O", 0.692, 0.203, 0.7153], ["Ti", 0.8955, 0.754, 0.8736], ["O", 0.1449, 0.4534, 0.8173], ["O", 0.9187, 0.4772, 0.8976], ["Ti", 0.5864, 0.0913, 0.745]]}, "structure_after_r2scan": {"lattice_angstrom": [[9.567, 5.524, 0.0], [-9.567, 5.524, 0.0], [0.0, 0.0, 44.836]], "sites_fractional": [["Ga", 0.0012, 0.5026, 0.6237], ["Ga", 0.1697, 0.836, 0.6255], ["Ga", 0.9866, 0.9905, 0.6266], ["Ga", 0.1792, 0.3389, 0.6271], ["Ga", 0.3331, 0.6721, 0.6245], ["Ga", 0.3299, 0.1652, 0.6273], ["Ga", 0.5069, 0.5105, 0.6265], ["Ga", 0.6624, 0.8386, 0.622], ["Ga", 0.5033, 0.0024, 0.6278], ["Ga", 0.6645, 0.333, 0.6252], ["Ga", 0.8349, 0.6654, 0.626], ["Ga", 0.8342, 0.168, 0.6269], ["N", 0.167, 0.6702, 0.61], ["N", 0.3377, 0.004, 0.6124], ["N", 0.1601, 0.161, 0.6134], ["N", 0.3397, 0.5082, 0.6114], ["N", 0.496, 0.8382, 0.6099], ["N", 0.496, 0.3352, 0.6129], ["N", 0.6734, 0.6749, 0.61], ["N", 0.8316, 0.0051, 0.6102], ["N", 0.6685, 0.1688, 0.6119], ["N", 0.8311, 0.4983, 0.611], ["N", 0.0015, 0.833, 0.6119], ["N", 0.0062, 0.3344, 0.6135], ["Ga", 0.1672, 0.6678, 0.5673], ["Ga", 0.3346, 0.0007, 0.5686], ["Ga", 0.1655, 0.1654, 0.5689], ["Ga", 0.3347, 0.5015, 0.568], ["Ga", 0.4989, 0.8343, 0.5672], ["Ga", 0.499, 0.3336, 0.5686], ["Ga", 0.6678, 0.6675, 0.5674], ["Ga", 0.8336, 0.0012, 0.5674], ["Ga", 0.6667, 0.1663, 0.5683], ["Ga", 0.8327, 0.5001, 0.5677], ["Ga", 0.0001, 0.8332, 0.5682], ["Ga", 0.001, 0.3327, 0.5687], ["N", 0.0, 0.5, 0.5536], ["N", 0.1667, 0.8333, 0.5536], ["N", 0.0, 0.0, 0.5536], ["N", 0.1667, 0.3333, 0.5536], ["N", 0.3333, 0.6667, 0.5536], ["N", 0.3333, 0.1667, 0.5536], ["N", 0.5, 0.5, 0.5536], ["N", 0.6667, 0.8333, 0.5536], ["N", 0.5, 0.0, 0.5536], ["N", 0.6667, 0.3333, 0.5536], ["N", 0.8333, 0.6667, 0.5536], ["N", 0.8333, 0.1667, 0.5536], ["Ga", 0.0, 0.5, 0.5099], ["Ga", 0.1667, 0.8333, 0.5099], ["Ga", 0.0, 0.0, 0.5099], ["Ga", 0.1667, 0.3333, 0.5099], ["Ga", 0.3333, 0.6667, 0.5099], ["Ga", 0.3333, 0.1667, 0.5099], ["Ga", 0.5, 0.5, 0.5099], ["Ga", 0.6667, 0.8333, 0.5099], ["Ga", 0.5, 0.0, 0.5099], ["Ga", 0.6667, 0.3333, 0.5099], ["Ga", 0.8333, 0.6667, 0.5099], ["Ga", 0.8333, 0.1667, 0.5099], ["N", 0.1667, 0.6667, 0.4956], ["N", 0.3333, 1.0, 0.4956], ["N", 0.1667, 0.1667, 0.4956], ["N", 0.3333, 0.5, 0.4956], ["N", 0.5, 0.8333, 0.4956], ["N", 0.5, 0.3333, 0.4956], ["N", 0.6667, 0.6667, 0.4956], ["N", 0.8333, 1.0, 0.4956], ["N", 0.6667, 0.1667, 0.4956], ["N", 0.8333, 0.5, 0.4956], ["N", 0.0, 0.8333, 0.4956], ["N", 1.0, 0.3333, 0.4956], ["Ga", 0.1667, 0.6667, 0.452], ["Ga", 0.3333, 1.0, 0.452], ["Ga", 0.1667, 0.1667, 0.452], ["Ga", 0.3333, 0.5, 0.452], ["Ga", 0.5, 0.8333, 0.452], ["Ga", 0.5, 0.3333, 0.452], ["Ga", 0.6667, 0.6667, 0.452], ["Ga", 0.8333, 1.0, 0.452], ["Ga", 0.6667, 0.1667, 0.452], ["Ga", 0.8333, 0.5, 0.452], ["Ga", 0.0, 0.8333, 0.452], ["Ga", 1.0, 0.3333, 0.452], ["N", 0.0, 0.5, 0.4377], ["N", 0.1667, 0.8333, 0.4377], ["N", 0.0, 0.0, 0.4377], ["N", 0.1667, 0.3333, 0.4377], ["N", 0.3333, 0.6667, 0.4377], ["N", 0.3333, 0.1667, 0.4377], ["N", 0.5, 0.5, 0.4377], ["N", 0.6667, 0.8333, 0.4377], ["N", 0.5, 0.0, 0.4377], ["N", 0.6667, 0.3333, 0.4377], ["N", 0.8333, 0.6667, 0.4377], ["N", 0.8333, 0.1667, 0.4377], ["Ga", 0.0, 0.5, 0.3941], ["Ga", 0.1667, 0.8333, 0.3941], ["Ga", 0.0, 0.0, 0.3941], ["Ga", 0.1667, 0.3333, 0.3941], ["Ga", 0.3333, 0.6667, 0.3941], ["Ga", 0.3333, 0.1667, 0.3941], ["Ga", 0.5, 0.5, 0.3941], ["Ga", 0.6667, 0.8333, 0.3941], ["Ga", 0.5, 0.0, 0.3941], ["Ga", 0.6667, 0.3333, 0.3941], ["Ga", 0.8333, 0.6667, 0.3941], ["Ga", 0.8333, 0.1667, 0.3941], ["N", 0.1667, 0.6667, 0.3798], ["N", 0.3333, 1.0, 0.3798], ["N", 0.1667, 0.1667, 0.3798], ["N", 0.3333, 0.5, 0.3798], ["N", 0.5, 0.8333, 0.3798], ["N", 0.5, 0.3333, 0.3798], ["N", 0.6667, 0.6667, 0.3798], ["N", 0.8333, 1.0, 0.3798], ["N", 0.6667, 0.1667, 0.3798], ["N", 0.8333, 0.5, 0.3798], ["N", 0.0, 0.8333, 0.3798], ["N", 1.0, 0.3333, 0.3798], ["H", 0.3333, 1.0, 0.3571], ["H", 0.1667, 0.1667, 0.3571], ["H", 0.3333, 0.5, 0.3571], ["H", 0.5, 0.8333, 0.3571], ["H", 0.6667, 0.6667, 0.3571], ["H", 0.6667, 0.1667, 0.3571], ["H", 0.8333, 0.5, 0.3571], ["H", 0.0, 0.8333, 0.3571], ["H", 1.0, 0.3333, 0.3571], ["Ga", 0.0029, 0.4957, 0.9951], ["Ga", 0.1677, 0.8315, 0.0029], ["Ga", 0.9966, 0.9937, 0.9999], ["Ga", 0.1635, 0.3273, 0.0013], ["Ga", 0.3342, 0.6667, 0.0006], ["Ga", 0.3271, 0.1611, 0.0017], ["Ga", 0.5024, 0.4924, 0.9992], ["Ga", 0.664, 0.8302, 0.9991], ["Ga", 0.5001, 0.0004, 0.0012], ["Ga", 0.6677, 0.3315, 0.0007], ["Ga", 0.8307, 0.6636, 0.0], ["Ga", 0.831, 0.1637, 0.9998], ["N", 0.1638, 0.661, 0.0139], ["N", 0.3345, 0.9995, 0.0158], ["N", 0.16, 0.1605, 0.0155], ["N", 0.3352, 0.4979, 0.0129], ["N", 0.5008, 0.8336, 0.0144], ["N", 0.4976, 0.3248, 0.0151], ["N", 0.6642, 0.6643, 0.0141], ["N", 0.8321, 0.997, 0.0141], ["N", 0.6671, 0.1641, 0.0149], ["N", 0.838, 0.4995, 0.0128], ["N", 0.9983, 0.8296, 0.0145], ["N", 0.9976, 0.3313, 0.0134], ["Ga", 0.1654, 0.6647, 0.0576], ["Ga", 0.3342, 0.0007, 0.0587], ["Ga", 0.1653, 0.1656, 0.0584], ["Ga", 0.3343, 0.5, 0.0573], ["Ga", 0.5007, 0.8337, 0.0579], ["Ga", 0.4999, 0.3322, 0.0581], ["Ga", 0.6662, 0.6667, 0.0575], ["Ga", 0.8332, 0.9997, 0.0575], ["Ga", 0.6669, 0.1663, 0.0581], ["Ga", 0.8352, 0.5003, 0.0569], ["Ga", 0.9993, 0.8331, 0.058], ["Ga", 0.9991, 0.3336, 0.0572], ["N", 0.0, 0.5, 0.0722], ["N", 0.1667, 0.8333, 0.0722], ["N", 0.0, 0.0, 0.0722], ["N", 0.1667, 0.3333, 0.0722], ["N", 0.3333, 0.6667, 0.0722], ["N", 0.3333, 0.1667, 0.0722], ["N", 0.5, 0.5, 0.0722], ["N", 0.6667, 0.8333, 0.0722], ["N", 0.5, 0.0, 0.0722], ["N", 0.6667, 0.3333, 0.0722], ["N", 0.8333, 0.6667, 0.0722], ["N", 0.8333, 0.1667, 0.0722], ["Ga", 0.0, 0.5, 0.1159], ["Ga", 0.1667, 0.8333, 0.1159], ["Ga", 0.0, 0.0, 0.1159], ["Ga", 0.1667, 0.3333, 0.1159], ["Ga", 0.3333, 0.6667, 0.1159], ["Ga", 0.3333, 0.1667, 0.1159], ["Ga", 0.5, 0.5, 0.1159], ["Ga", 0.6667, 0.8333, 0.1159], ["Ga", 0.5, 0.0, 0.1159], ["Ga", 0.6667, 0.3333, 0.1159], ["Ga", 0.8333, 0.6667, 0.1159], ["Ga", 0.8333, 0.1667, 0.1159], ["N", 0.1667, 0.6667, 0.1301], ["N", 0.3333, 1.0, 0.1301], ["N", 0.1667, 0.1667, 0.1301], ["N", 0.3333, 0.5, 0.1301], ["N", 0.5, 0.8333, 0.1301], ["N", 0.5, 0.3333, 0.1301], ["N", 0.6667, 0.6667, 0.1301], ["N", 0.8333, 1.0, 0.1301], ["N", 0.6667, 0.1667, 0.1301], ["N", 0.8333, 0.5, 0.1301], ["N", 0.0, 0.8333, 0.1301], ["N", 1.0, 0.3333, 0.1301], ["Ga", 0.1667, 0.6667, 0.1738], ["Ga", 0.3333, 1.0, 0.1738], ["Ga", 0.1667, 0.1667, 0.1738], ["Ga", 0.3333, 0.5, 0.1738], ["Ga", 0.5, 0.8333, 0.1738], ["Ga", 0.5, 0.3333, 0.1738], ["Ga", 0.6667, 0.6667, 0.1738], ["Ga", 0.8333, 1.0, 0.1738], ["Ga", 0.6667, 0.1667, 0.1738], ["Ga", 0.8333, 0.5, 0.1738], ["Ga", 0.0, 0.8333, 0.1738], ["Ga", 1.0, 0.3333, 0.1738], ["N", 0.0, 0.5, 0.1881], ["N", 0.1667, 0.8333, 0.1881], ["N", 0.0, 0.0, 0.1881], ["N", 0.1667, 0.3333, 0.1881], ["N", 0.3333, 0.6667, 0.1881], ["N", 0.3333, 0.1667, 0.1881], ["N", 0.5, 0.5, 0.1881], ["N", 0.6667, 0.8333, 0.1881], ["N", 0.5, 0.0, 0.1881], ["N", 0.6667, 0.3333, 0.1881], ["N", 0.8333, 0.6667, 0.1881], ["N", 0.8333, 0.1667, 0.1881], ["Ga", 0.0, 0.5, 0.2317], ["Ga", 0.1667, 0.8333, 0.2317], ["Ga", 0.0, 0.0, 0.2317], ["Ga", 0.1667, 0.3333, 0.2317], ["Ga", 0.3333, 0.6667, 0.2317], ["Ga", 0.3333, 0.1667, 0.2317], ["Ga", 0.5, 0.5, 0.2317], ["Ga", 0.6667, 0.8333, 0.2317], ["Ga", 0.5, 0.0, 0.2317], ["Ga", 0.6667, 0.3333, 0.2317], ["Ga", 0.8333, 0.6667, 0.2317], ["Ga", 0.8333, 0.1667, 0.2317], ["N", 0.1667, 0.6667, 0.246], ["N", 0.3333, 1.0, 0.246], ["N", 0.1667, 0.1667, 0.246], ["N", 0.3333, 0.5, 0.246], ["N", 0.5, 0.8333, 0.246], ["N", 0.5, 0.3333, 0.246], ["N", 0.6667, 0.6667, 0.246], ["N", 0.8333, 1.0, 0.246], ["N", 0.6667, 0.1667, 0.246], ["N", 0.8333, 0.5, 0.246], ["N", 0.0, 0.8333, 0.246], ["N", 1.0, 0.3333, 0.246], ["H", 0.3333, 1.0, 0.2687], ["H", 0.1667, 0.1667, 0.2687], ["H", 0.3333, 0.5, 0.2687], ["H", 0.5, 0.8333, 0.2687], ["H", 0.6667, 0.6667, 0.2687], ["H", 0.6667, 0.1667, 0.2687], ["H", 0.8333, 0.5, 0.2687], ["H", 0.0, 0.8333, 0.2687], ["H", 1.0, 0.3333, 0.2687], ["O", 0.2367, 0.7431, 0.8183], ["O", 0.8169, 0.1384, 0.9583], ["O", 0.3396, 0.1632, 0.7993], ["O", 0.3557, 0.1456, 0.8661], ["O", 0.4568, 0.4421, 0.7719], ["O", 0.524, 0.9248, 0.7923], ["O", 0.1291, 0.1693, 0.8242], ["Be", 0.2949, 0.3628, 0.7519], ["Be", 0.2757, 0.6176, 0.829], ["O", 0.9679, 0.2702, 0.8705], ["Be", 0.3125, 0.4133, 0.8961], ["O", 0.9636, 0.4095, 0.7705], ["Be", 0.234, 0.0043, 0.9461], ["O", 0.5377, 0.9346, 0.7257], ["O", 0.8302, 0.6554, 0.6677], ["O", 0.8954, 0.9282, 0.6638], ["Be", 0.4554, 0.5299, 0.7109], ["O", 0.4982, 0.4101, 0.706], ["O", 0.1945, 0.8664, 0.9628], ["Ti", 0.3281, 0.642, 0.8976], ["Ti", 0.7893, 0.1371, 0.8722], ["Be", 0.1278, 0.7744, 0.8346], ["Ti", 0.2708, 0.2563, 0.6935], ["Ti", 0.8879, 0.6456, 0.733], ["O", 0.288, 0.2249, 0.737], ["Ti", 0.8416, 0.3304, 0.8047], ["O", 0.31, 0.4668, 0.725], ["Ti", 0.3347, 0.7739, 0.7847], ["O", 0.651, 0.1082, 0.8992], ["O", 0.7023, 0.3778, 0.7953], ["O", 0.5287, 0.0107, 0.6696], ["O", 0.0825, 0.4907, 0.7159], ["O", 0.2725, 0.8789, 0.7657], ["O", 0.1866, 0.8463, 0.6672], ["Be", 0.8197, 0.8471, 0.8199], ["Ti", 0.821, 0.992, 0.9414], ["Be", 0.497, 0.3727, 0.926], ["Ti", 0.0363, 0.1365, 0.7884], ["Be", 0.8888, 0.5052, 0.8675], ["O", 0.6231, 0.827, 0.6624], ["O", 0.9957, 0.8101, 0.9132], ["O", 0.8226, 0.6666, 0.9586], ["Ti", 0.9156, 0.363, 0.7302], ["O", 0.8156, 0.5936, 0.8593], ["O", 0.1779, 0.7064, 0.9155], ["Be", 0.77, 0.891, 0.8768], ["Be", 0.3706, 0.1259, 0.8992], ["O", 0.3378, 0.3167, 0.9173], ["Be", 0.2322, 0.8332, 0.7319], ["O", 0.2034, 0.4626, 0.9124], ["O", 0.3432, 0.7102, 0.9605], ["O", 0.268, 0.3636, 0.6639], ["O", 0.4475, 0.8439, 0.9063], ["Be", 0.1428, 0.8284, 0.9003], ["Ti", 0.5405, 0.6186, 0.7934], ["Be", 0.241, 0.5658, 0.7313], ["O", 0.7211, 0.1668, 0.8345], ["O", 0.3002, 0.7358, 0.7168], ["O", 0.9601, 0.9537, 0.9578], ["O", 0.7421, 0.6682, 0.7182], ["Ti", 0.3258, 0.2395, 0.8392], ["O", 0.9459, 0.228, 0.8108], ["O", 0.7348, 0.1546, 0.7751], ["O", 0.6073, 0.7354, 0.7642], ["Ti", 0.509, 0.3191, 0.7891], ["O", 0.021, 0.5402, 0.6634], ["Be", 0.2551, 0.2592, 0.9457], ["O", 0.0717, 0.7306, 0.7202], ["O", 0.631, 0.5021, 0.9125], ["O", 0.8583, 0.6219, 0.771], ["Ti", 0.6978, 0.028, 0.8055], ["O", 0.5013, 0.2244, 0.9198], ["Be", 0.2604, 0.9895, 0.6845], ["O", 0.6726, 0.8463, 0.9578], ["O", 0.4961, 0.3854, 0.8263], ["Ti", 0.8973, 0.0775, 0.6966], ["Ti", 0.4806, 0.8235, 0.6917], ["Be", 0.6697, 0.1615, 0.6809], ["O", 0.2737, 0.9799, 0.9143], ["O", 0.718, 0.6847, 0.8138], ["O", 0.165, 0.3159, 0.9602], ["O", 0.1046, 0.8076, 0.8665], ["O", 0.2706, 0.6309, 0.8626], ["O", 0.4871, 0.1707, 0.7583], ["Ti", 0.3288, 0.8361, 0.9393], ["Ti", 0.7399, 0.7643, 0.6804], ["O", 0.6608, 0.321, 0.667], ["Ti", 0.6171, 0.1767, 0.9369], ["O", 0.2396, 0.5965, 0.766], ["O", 0.0445, 0.4863, 0.9544], ["O", 0.9964, 0.7496, 0.8166], ["O", 0.3239, 0.6993, 0.6653], ["Be", 0.1319, 0.4178, 0.9428], ["O", 0.7819, 0.9061, 0.7145], ["O", 0.0946, 0.0275, 0.77], ["O", 0.4205, 0.6605, 0.8112], ["O", 0.4525, 0.5768, 0.8932], ["O", 0.8815, 0.8931, 0.8519], ["O", 0.7043, 0.3206, 0.9609], ["O", 0.5383, 0.6948, 0.7081], ["O", 0.2716, 0.9851, 0.7185], ["O", 0.7381, 0.7555, 0.8938], ["Be", 0.0359, 0.552, 0.9216], ["O", 0.9222, 0.2009, 0.7263], ["O", 0.2734, 0.1422, 0.9616], ["O", 0.3103, 0.1357, 0.6692], ["O", 0.8131, 0.1532, 0.6688], ["O", 0.5397, 0.4614, 0.9613], ["O", 0.8158, 0.471, 0.7173], ["O", 0.8266, 0.9653, 0.7996], ["Be", 0.9283, 0.8045, 0.9429], ["Ti", 0.8359, 0.5993, 0.8131], ["Ti", 0.1462, 0.6685, 0.6867], ["Be", 0.1342, 0.448, 0.7818], ["Be", 0.6651, 0.7649, 0.7323], ["Ti", 0.6666, 0.4705, 0.6883], ["O", 0.8397, 0.0238, 0.9009], ["O", 0.6622, 0.9381, 0.8617], ["Be", 0.6065, 0.6109, 0.8973], ["Ti", 0.0989, 0.3144, 0.8413], ["O", 0.1539, 0.3136, 0.7715], ["O", 0.4932, 0.0175, 0.9589], ["Ti", 0.2736, 0.0713, 0.7564], ["O", 0.0844, 0.1405, 0.6943], ["O", 0.9066, 0.4679, 0.8325], ["O", 0.2616, 0.3467, 0.8622], ["O", 0.5871, 0.5633, 0.664], ["Be", 0.6813, 0.5515, 0.9443], ["Be", 0.5674, 0.9462, 0.8875], ["O", 0.697, 0.2071, 0.7154], ["Ti", 0.9099, 0.7678, 0.8747], ["O", 0.1598, 0.4677, 0.8174], ["O", 0.9314, 0.4892, 0.8975], ["Ti", 0.5948, 0.0966, 0.7455]]}, "definitions": "The barrier for holes is the channel's valence edge less the insulator's, and that for electrons is the insulator's conduction edge less the channel's. By our own rule, the glass's valence edge passes over one filled level for every 20 anions, which in oxides usually puts it 0.2 to 0.7 eV under the highest, and with nitrogen can put it further. Its conduction edge passes over up to as many empty levels that are spread over fewer than ten atoms.", "run_times": ["r²SCAN and HSE06 on the channel's crystal (4 atoms): 11 s on 16 vCPUs (Intel Xeon).", "melt, quench and vibrations of the glass with PET-MAD, 6 runs (120 atoms): 2,001 to 2,997 s each on 4 vCPUs (AMD EPYC, Intel Xeon).", "r²SCAN relaxation of the glass in the DFT code, 6 runs (120 atoms): 255 to 1,014 s each on 16 vCPUs (AMD EPYC, Intel Xeon).", "levels of the glass in the DFT code, once with HSE06 and twice with dielectric-dependent PBE0, 6 runs (120 atoms): 254 to 688 s each on 16 vCPUs (AMD EPYC, Intel Xeon).", "melt and quench of the insulator on the channel with PET-MAD, 10 runs (302 atoms): 736 to 1,907 s each on 16 vCPUs (AMD EPYC, Intel Xeon).", "r²SCAN relaxation of the stack in the DFT code, 10 runs (392 atoms): 367 to 690 s each on 16 vCPUs (AMD EPYC, Intel Xeon)."]}